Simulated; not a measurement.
{"formula": "K2Pu2HfSe6", "space_group": "C2/m", "property": "refractive index and optical absorption", "method": {"name": "r²SCAN+rVV10 by independent particles, moved to HSE06's gap, without excitons, local fields, phonons or spin–orbit coupling", "program": "dft", "known_error": "We have no test on magnets, and in our tests on 54 other crystals with direct gaps over 1.2 eV, it missed the refractive index measured below the gap by 3% on average."}, "notes": ["Spin–orbit coupling, which is left out, splits a partly filled f shell, and may change the gap and this spectrum markedly.", "The onsets share the error of HSE06's gap. We have no test on such magnets, and in our tests on four magnetic dioxides of actinides HSE06 missed the measured gap by 0.3 eV on average.", "The remaining notes are on the crystal's structure and ground state.", "A partly filled 5f shell has several states in r²SCAN, and a calculation can end in one that is up to 0.1 eV per atom above the lowest, with another gap and another ranking of the magnetic orders.", "r²SCAN puts the filled 5f levels of plutonium too high and the empty ones too low, so the real gap may be much wider than r²SCAN's.", "r²SCAN+rVV10 can choose the wrong magnetic order, or give one to a crystal that really has none."], "caution": "Some of these results are doubtful; see the notes after them.", "structure": {"cell": {"a": 7.196, "b": 12.29, "c": 8.008, "beta": 107.9}, "sites": [["K", "4g", 0, 0.1724, 0], ["Pu", "4h", 0, 0.3336, 0.5], ["Hf", "2c", 0, 0, 0.5], ["Se", "4i", 0.2384, 0, 0.2981], ["Se", "8j", 0.226, 0.155, 0.703]], "relaxed_in": "r²SCAN+rVV10", "starting_structure": "a calculated one from the Alexandria database"}, "values": {"refractive_index_at_long_wavelengths": 2.35, "electronic_permittivity": 5.5, "refractive_index_at_589_nm": 2.57, "refractive_index_at_589_nm_by_polarisation": {"perpendicular to the ab plane": 2.23, "at 32° from b": 2.68, "at 32° from a": 2.76}, "birefringence_at_long_wavelengths": 0.321, "birefringence_at_589_nm": 0.529, "abbe_number": null, "onset_of_direct_absorption_at_1_per_μm_eV": 2.29, "onset_above_band_gap_eV": 0.09, "onset_of_direct_absorption_at_10_per_μm_eV": 2.89, "direct_absorption_at_589_nm_per_μm": 0, "efficiency_of_an_ideal_solar_cell_0.5_μm_thick_by_direct_absorption_percent": 15.7}, "ground_state": {"method": "r²SCAN+rVV10", "program": "dft", "energy_above_hull_meV_per_atom": 20, "magnetic_order": "antiferromagnetic"}, "notes_on_the_results": {"notes": ["Every transition is moved up by 1.36 eV, which makes the least direct gap 2.24 eV, as in HSE06. The band gap in HSE06 is 2.20 eV, and without phonons nothing is absorbed between the two.", "The transition across r²SCAN+rVV10's least direct gap is forbidden or nearly so: its Kane energy 2|p|²/m is under 0.01 eV. The first transition at that point whose mean Kane energy is 1 eV or more lies 2.20 eV higher.", "Some polarisation reaches 1 per μm at 2.26 eV, and at 2.84 eV all of them do, a spread of 0.59 eV. The first polarisation lies at 28° from b and the last nearly perpendicular to the ab plane, 82° apart.", "Up to 9 eV, the mean ε₂, smoothed by 0.1 eV, has peaks of 3.7 at 4.0 eV and 7.0 at 4.8 eV.", "The mean index rises by 0.1267 from 656 to 486 nm, for an Abbe number of 12.4, which doesn't count, since the crystal absorbs at or near those wavelengths.", "Sunlight (AM1.5G) offers 10.6 mA/cm² above the band gap of 2.20 eV, of which a film 500 nm thick on a mirror, with no reflection at its front, absorbs 9.0. With only the radiative loss of a perfect absorber with that gap, a film's efficiency would be 15.7%. That is as uncertain as the absorption near the edge.", "The shift exceeds the gap that it corrects, so the strength of the absorption near the edge is uncertain. Where that absorption is strong, the index is uncertain too, even at long wavelengths. In a magnet one shift for all transitions is crude, and those within an ion's own shell, which colour many such crystals, are missing. Its magnetic order, with its orbitals, has less symmetry than the given structure, and so adds to any difference between polarisations. Domains, or warmth, would average that part out. With Pu, spin–orbit coupling could lower the edge by anything from almost nothing to about 1.2 eV, and no value from this spectrum is corrected for that. If p, d or f levels of Pu form a band edge, spin–orbit coupling mixes them, which can brighten a weak or forbidden transition, though not one that parity forbids, and can shrink the spread between polarisations. r²SCAN+rVV10 misplaces the f levels of Pu, so the transitions from or to them are unreliable.", "The remaining notes are on the crystal's structure and ground state.", "The ground state's moments on plutonium are the spins alone, without the orbital moments that spin–orbit coupling brings. The real moments on plutonium, and their order, may be quite different, or they may vanish.", "In its magnetic order, a distortion shifts atoms by up to 0.02 Å, which is averaged out in the structure that is given."]}, "run_times": {"this_property": ["HSE06 single point with band energies (44 atoms, 4 k-points, bands at 3 k-points, spin-polarised): 7.7 h on 32 vCPUs (Intel Xeon).", "PBEsol+U single point, with its SCF unconverged, 2 runs (44 atoms, 2 k-points, spin-polarised): 13 to 23 min each on 4 vCPUs (Intel Xeon).", "PBEsol+U single point (44 atoms, 2 k-points, spin-polarised): 16 min on 16 vCPUs (Intel Xeon).", "PBEsol+U search for the lowest filling of the orbitals, with its SCF unconverged (44 atoms, 2 k-points, spin-polarised, light settings): 12 min on 4 vCPUs (Intel Xeon).", "HSE06 single point with band energies, unfinished (44 atoms, 4 k-points, bands at 3 k-points, spin-polarised): 10 h on 32 vCPUs (Intel Xeon).", "r²SCAN+rVV10 single point with independent-particle optics, with its SCF unconverged (44 atoms, 48 k-points, 350 empty bands, spin-polarised): 88 min on 32 vCPUs (Intel Xeon).", "r²SCAN+rVV10 single point with independent-particle optics, with its SCF unconverged (44 atoms, 48 k-points, 1 k-point for the optics, 185 empty bands, spin-polarised): 95 min on 16 vCPUs (Intel Xeon).", "r²SCAN+rVV10 single point with independent-particle optics (44 atoms, 48 k-points, 350 empty bands, k·p interpolation between the k-points, spin-polarised): 6.1 h on 32 vCPUs (Intel Xeon).", "r²SCAN+rVV10 single point with independent-particle optics (44 atoms, 48 k-points, 1 k-point for the optics, 185 empty bands, spin-polarised): 1.7 h on 16 vCPUs (AMD EPYC).", "Together these used 869 vCPU-hours."]}}